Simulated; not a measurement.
{"formula": "RbCrIO6", "space_group": "C2", "property": "orbital make-up of the electronic states", "method": {"name": "r²SCAN, with Löwdin's projections of the states", "program": "our DFT code", "known_error": "In our tests on 61 crystals, our DFT code and VASP agreed within 0.05 eV on a centre and 1 point on a share nine times in ten, but another choice of orbitals often changes a share by 10 to 60% of itself, and typically moves a centre by 0.1 eV, or by 0.3 for an early metal's d and 0.7 for a metal's p."}, "notes": ["Our DFT code projects the states on free atoms' orbitals, made orthogonal by Löwdin's method, and our own script averages over energy, so counts and shares are approximate.", "A shell's centre is the mean energy of the middle 80% of its filled states, over all its element's atoms, and its marks are the means around their 10% and 90% points. Its count includes its share of the bonds, so a formally empty shell has one too.", "What a shell has below the lowest energy that is counted, as in the 2s bands of N, O and F, is left out, so its count can be short.", "Energies are from the valence-band top, and states are counted down to −12 eV, or −17 for Rb 4p. A shell may have gaps between its marks, so its centre is a mean and needn't be a level. Weight in a distant band can pull a mark far out, and the centre too.", "The shares of the highest filled and the lowest empty state are means over any states that are degenerate with them. Those within 0.3 eV can differ, since a flatter band nearby can outweigh that state.", "The rest of the states lies in shells that aren't named, such as most elements' outer s, or in no orbital, as between the atoms. Most metals' empty p shells aren't projected on, so their neighbours' counts and shares take in part of that weight.", "These states are calculated without spin–orbit coupling, which would split I 5p and Rb 4p.", "The remaining notes are on the crystal's structure and ground state.", "r²SCAN can choose the wrong magnetic order, or give one to a crystal that really has none."], "caution": "The crystal's structure or ground state is in some doubt; see the notes after the results.", "values": {"filled_shells": {"Rb 4p": {"electrons_per_atom": 6.0, "centre_eV": -8.69, "lower_mark_eV": -8.8, "upper_mark_eV": -8.4}, "Cr 3d": {"electrons_per_atom": 3.9, "centre_eV": -2.82, "lower_mark_eV": -5.9, "upper_mark_eV": -0.2}, "I 5p": {"electrons_per_atom": 1.5, "centre_eV": -6.78, "lower_mark_eV": -7.2, "upper_mark_eV": -4.9}, "O 2p": {"electrons_per_atom": 4.9, "centre_eV": -3.15, "lower_mark_eV": -6.4, "upper_mark_eV": -1.4}}, "shares_within_0.3_eV_of_the_valence_band_top_percent": {"Cr 3d": 54, "O 2p": 41, "I 5p": 1, "the rest": 4}, "shares_within_0.3_eV_of_the_conduction_band_bottom_percent": {"Cr 3d": 60, "O 2p": 34, "I 5p": 1, "the rest": 4}, "shares_of_the_highest_filled_state_percent": {"Cr 3d": 52, "O 2p": 43, "the rest": 4}, "shares_of_the_lowest_empty_state_percent": {"Cr 3d": 61, "O 2p": 34, "I 5p": 2, "the rest": 3}}, "structure": {"cell": {"a": 5.165, "b": 8.669, "c": 6.369, "beta": 91.27}, "sites": [["Rb", "2a", 0, 0, 0], ["Cr", "2b", 0, 0.6754, 0.5], ["I", "2b", 0, 0.3318, 0.5], ["O", "4c", 0.1123, 0.4971, 0.6684], ["O", "4c", 0.189, 0.1921, 0.6681], ["O", "4c", 0.1979, 0.8023, 0.6698]], "relaxed_in": "r²SCAN", "starting_structure": "a calculated one from the Alexandria database"}, "ground_state": {"method": "r²SCAN", "program": "our DFT code", "energy_above_hull_meV_per_atom": 67, "magnetic_order": "antiferromagnetic"}, "notes_on_the_results": {"notes": ["The highest energy at which Rb 4p holds most of the states is −8.53 eV, and the next band begins 1.25 eV above that.", "The remaining notes are on the crystal's structure and ground state.", "Without a U, the gap in r²SCAN of a compound with moments on an open d shell can be several times too narrow."]}, "run_times": {"this_property": ["Our DFT code, r²SCAN single point with density of states (18 atoms, 60 k-points, 693-point k-mesh for the density of states, spin-polarised): 99 s on 16 vCPUs (AMD EPYC)."]}}